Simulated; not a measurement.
{"formula": "K2Ga2As3", "space_group": "P2_1/c", "property": "Bader charges", "method": {"name": "r²SCAN+rVV10, with Bader's analysis of the density", "program": "our DFT code", "known_error": "In our tests on over 100 crystals, our DFT code's and VASP's mean charges of an element differed by 0.01 e in the median, and by about 0.3 e at most, in perchlorates, where our DFT code's match a calculation with all the electrons."}, "notes": ["Sites are numbered by element in the order of the structure's list, and are given only where an element's atoms differ by 0.05 e or more.", "A Bader charge is not an oxidation state: in a salt it's usually smaller, and in an alloy it also counts how the atoms share the space.", "Our own script averages the atoms' charges, and gives any maximum of the density on a bond between two like atoms of a non-metal or metalloid to those atoms.", "The remaining notes are on the crystal's structure and ground state.", "The gap in r²SCAN+rVV10 is typically 20 to 30% too narrow, by our tests."], "structure": {"cell": {"a": 13.758, "b": 6.71, "c": 15.531, "beta": 90.49}, "sites": [["K", "4e", 0.058, 0.0646, 0.0976], ["K", "4e", 0.1537, 0.5471, 0.0199], ["K", "4e", 0.3576, 0.0282, 0.0065], ["K", "4e", 0.4216, 0.535, 0.1069], ["Ga", "4e", 0.0916, 0.7466, 0.2596], ["Ga", "4e", 0.1853, 0.2271, 0.3263], ["Ga", "4e", 0.3167, 0.7406, 0.3201], ["Ga", "4e", 0.4088, 0.2132, 0.2689], ["As", "4e", 0.026, 0.0502, 0.3332], ["As", "4e", 0.1715, 0.5653, 0.3825], ["As", "4e", 0.2456, 0.6622, 0.677], ["As", "4e", 0.2552, 0.2067, 0.1805], ["As", "4e", 0.3353, 0.0554, 0.3982], ["As", "4e", 0.4691, 0.5412, 0.3225]], "relaxed_in": "r²SCAN+rVV10", "starting_structure": "a measured one from the Crystallography Open Database"}, "values": {"mean_charges_e": {"K": 0.77, "Ga": 0.65, "As": -0.94}, "charges_of_unlike_sites_e": {"Ga1": 0.61, "Ga2": 0.68, "Ga3": 0.67, "Ga4": 0.63, "As1": -1.01, "As2": -1.05, "As3": -0.77, "As4": -0.76, "As5": -1.08, "As6": -0.99}, "mean_basin_volumes_Å3": {"K": 22.0, "Ga": 16.6, "As": 34.0}}, "ground_state": {"method": "r²SCAN+rVV10", "program": "our DFT code", "energy_above_hull_meV_per_atom": 0, "magnetic_order": "none"}, "run_times": {"this_property": ["Our DFT code, r²SCAN+rVV10 single point with Bader charges (56 atoms, 36 k-points): 1.9 min on 16 vCPUs (Intel Xeon)."]}}